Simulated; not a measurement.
{"formula": "CoPt9In2", "space_group": "P4/mmm", "property": "plasma frequency and Fermi velocity", "method": {"name": "r²SCAN", "program": "The DFT code and BoltzTraP2 26.3.1", "known_error": "In our tests on 28 metals, its plasma frequencies missed the measured ones by 13% in the median and were mostly too high, most of all in the magnets Fe and FeSn, at 1.7 and 2.6 times the measured."}, "notes": ["BoltzTraP2 interpolated the bands from 702 irreducible k-points. The sums over the Fermi surface are at 300 K, without spin–orbit coupling. The plasma frequency is Drude's, unscreened. All electrons are taken to have one mean free path λ, which isn't calculated. Correlations that make electrons heavier are left out.", "These are the figures of the magnetic order that is given, and can change much with that order.", "The remaining notes are on the crystal's structure and ground state.", "r²SCAN puts the magnetic metals Cr, Fe and Co too low in energy beside many of their compounds, so one that has been made can seem unstable, most of all where that element is among its competing phases.", "r²SCAN can give a metal moments that are too large, or that the real one lacks, and can choose the wrong order."], "structure": {"cell": {"a": 3.964, "c": 11.932}, "sites": [["Co", "1a", 0, 0, 0], ["Pt", "1c", 0.5, 0.5, 0], ["Pt", "2e", 0, 0.5, 0.5], ["Pt", "2h", 0.5, 0.5, 0.329], ["Pt", "4i", 0, 0.5, 0.1564], ["In", "2g", 0, 0, 0.3293]], "relaxed_in": "r²SCAN", "starting_structure": "a calculated one from the Alexandria database"}, "values": {"plasma_frequency_eV": 4.39, "rms_fermi_velocity_1e5_m_per_s": 3.86, "resistivity_times_mean_free_path_1e-16_ohm_m2": 10.9, "lowest_plasma_frequency_eV": 3.47, "highest_plasma_frequency_eV": 4.78, "resistivity_times_mean_free_path_along_best_axis_1e-16_ohm_m2": 9.33, "resistivity_times_mean_free_path_along_worst_axis_1e-16_ohm_m2": 16.2, "spin_polarisation_of_current_percent": 14}, "ground_state": {"method": "r²SCAN", "program": "dft", "energy_above_hull_meV_per_atom": 9, "magnetic_order": "ferromagnetic"}, "notes_on_the_results": {"notes": ["The plasma frequency is 4.78 eV in the ab plane and 3.47 along c, with a root mean square of 4.39.", "The resistivity times λ is 9.33 × 10⁻¹⁶ Ω m² in the ab plane and 16.2 along c, with a harmonic mean of 10.9.", "The mean plasma frequency is 3.32 eV for the majority spin and 2.87 eV for the minority spin, which add in squares. In these sums the two spins have 0.40 and 0.37 states per eV and atom, with root-mean-square velocities of 4.06 and 3.63 × 10⁵ m/s. With one relaxation time, the current's spin polarisation is 14%, in favour of the majority spin."]}, "run_times": {"this_property": ["r²SCAN single point with band energies, 8 runs (12 atoms, 648 k-points, spin-polarised): from 28 s (bands at 351 k-points) to 52 s (bands at 320 k-points) on 16 vCPUs (AMD EPYC), summing to 5.1 min.", "BoltzTraP2, band interpolation and Boltzmann transport, 4 runs (12 atoms): from 6 s (19 bands, 56 irreducible k-points) to 14 s (19 bands, 702 irreducible k-points) on 4 vCPUs (AMD EPYC), summing to 36 s.", "Together these used 85 vCPU-minutes."]}}